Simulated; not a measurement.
{"formula": "FeTi6N4", "space_group": "Cmcm", "property": "Bader charges", "method": {"name": "r²SCAN, with Bader's analysis of the density", "program": "our DFT code", "known_error": "In our tests on over 100 crystals, our DFT code's and VASP's mean charges of an element differed by 0.01 e in the median, and by about 0.3 e at most, in perchlorates, where our DFT code's match a calculation with all the electrons."}, "notes": ["Sites are numbered by element in the order of the structure's list, and are given only where an element's atoms differ by 0.05 e or more.", "A Bader charge is not an oxidation state: in a salt it's usually smaller, and in an alloy it also counts how the atoms share the space.", "Our own script averages the atoms' charges, and gives any maximum of the density on a bond between two like atoms of a non-metal or metalloid to those atoms.", "Electrons between the atoms, as in an electride, count as an atom's unless the density has a maximum there."], "values": {"mean_charges_e": {"Fe": -1.97, "Ti": 1.55, "N": -1.83}, "charges_of_unlike_sites_e": {"Ti1": 1.79, "Ti2": 1.15, "Ti3": 1.74, "Ti4": 1.45}, "mean_basin_volumes_Å3": {"Fe": 19.7, "Ti": 9.0, "N": 11.4}}, "structure": {"cell": {"a": 2.988, "b": 10.12, "c": 15.78}, "sites": [["Fe", "4c", 0, 0.1636, 0.25], ["Ti", "4a", 0, 0, 0], ["Ti", "4c", 0, 0.8442, 0.25], ["Ti", "8f", 0, 0.2758, 0.0814], ["Ti", "8f", 0, 0.4564, 0.6541], ["N", "8f", 0, 0.0924, 0.621], ["N", "8f", 0, 0.3618, 0.5395]], "relaxed_in": "r²SCAN", "starting_structure": "a calculated one from the Alexandria database"}, "ground_state": {"method": "r²SCAN", "program": "our DFT code", "energy_above_hull_meV_per_atom": 43, "magnetic_order": "none"}, "run_times": {"this_property": ["Our DFT code, r²SCAN single point with Bader charges (22 atoms, 480 k-points): 29 s on 16 vCPUs (AMD EPYC)."]}}